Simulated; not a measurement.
{"formula": "Na2AgF4", "space_group": "P2_1/c", "property": "band gap", "method": {"name": "HSE06, without phonons or spin–orbit coupling", "program": "dft", "known_error": "We have no test on such magnets, and in our tests on 44 magnetic insulators of 3d metals HSE06 missed the measured gap by 0.7 eV on average."}, "notes": ["Whether the gap is direct is judged in the zone of the magnetic cell, which is twice as large as the crystal's primitive cell and folds its bands.", "The remaining notes are on the crystal's structure and ground state.", "r²SCAN can choose the wrong magnetic order, or give one to a crystal that really has none."], "structure": {"cell": {"a": 3.305, "b": 10.306, "c": 6.121, "beta": 114.6}, "sites": [["Na", "4e", 0.257, 0.1496, 0.5343], ["Ag", "2a", 0, 0, 0], ["F", "4e", 0.0243, 0.6716, 0.6857], ["F", "4e", 0.4277, 0.5607, 0.2053]], "relaxed_in": "r²SCAN", "starting_structure": "a calculated one from the Materials Project"}, "values": {"band_gap_eV": 3.07, "gap_type": "indirect", "least_direct_gap_eV": 3.13, "sizes_of_the_largest_moments_within_atomic_spheres_μB": {"Ag": 0.6}}, "ground_state": {"method": "r²SCAN", "program": "dft", "energy_above_hull_meV_per_atom": 0, "band_gap_eV": 1.34, "magnetic_order": "antiferromagnetic"}, "run_times": {"this_property": ["HSE06 single point with band energies (28 atoms, 18 k-points, bands at 7 k-points, spin-polarised): 90 s on 16 vCPUs (AMD EPYC)."]}}